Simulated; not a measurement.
{"formula": "La2YHfN4", "space_group": "P2/m", "property": "optical response and colour of a metal", "method": {"name": "r²SCAN", "program": "dft", "known_error": "In our tests on 21 metals, its reflectance near 633 nm missed the measured one by 4 percentage points in the median, but by 19 to 28 in copper, TiN and AuAl₂, and in an earlier test by 38 in VN."}, "notes": ["The spectrum is that of independent particles, without local fields or spin–orbit coupling. The free electrons' damping isn't calculated, but taken as 0.1 eV. The transitions between bands are smeared by 0.1 eV, and their lifetimes, which would smooth peaks and dips, are left out.", "A reflectance is a flat surface's at normal incidence, and the colour is that of its mirror reflection in daylight. They and ε are means over polarisations. The film is free-standing and has that mean ε, and the sunlight is AM1.5G. The sphere is far smaller than the wavelength, and a value for a range is a mean over photon energy.", "r²SCAN misplaces the f levels of La, so the transitions from or to them are unreliable.", "The lowest plasmon is taken as the first energy at which ε₁ rises through zero with an ε₂ under 2, or under 5 if that zero is sharp. The strongest peak of energy loss can lie far higher."], "values": {"unscreened_plasma_energy_of_free_electrons_eV": 4.31, "least_unscreened_plasma_energy_over_polarisations_eV": 4.18, "polarisation_of_plasmon_and_onset": "none, as they are those of the mean ε", "lowest_plasmon_eV": 1.5, "interband_onset_eV": null, "width_of_clear_window_above_plasmon_eV": 0.35, "reflectance_percent": {"450 nm": 24, "550 nm": 22, "633 nm": 17, "650 nm": 15}, "permittivity_at_633_nm": {"ε1": 5.2, "ε2": 1.9}, "interband_ε2": {"0.5 eV": 1.4, "0.75 eV": 2.9, "1 eV": 0.69, "1.25 eV": 0.31, "1.5 eV": 0.27, "2 eV": 1.9, "3 eV": 4.4, "5 eV": 4.7}, "colour_CIELAB": {"L*": 53, "a*": -4, "b*": -5, "C*": 7}, "sunlight_absorbed_by_an_opaque_piece_percent": 59, "daylight_through_a_10_nm_film_percent": 69, "width_of_hyperbolic_range_eV": 0.0, "absorption_of_a_small_sphere_in_water_um2_per_um3": {"400 to 700 nm": 9.5, "700 to 1350 nm": 23}, "mean_interband_ε2_from_800_to_2500_nm": 1.1}, "structure": {"cell": {"a": 6.027, "b": 3.467, "c": 6.203, "beta": 108.76}, "sites": [["La", "1a", 0, 0, 0], ["La", "1e", 0.5, 0.5, 0], ["Y", "1f", 0, 0.5, 0.5], ["Hf", "1g", 0.5, 0, 0.5], ["N", "2m", 0.2575, 0, 0.7177], ["N", "2n", 0.2758, 0.5, 0.2872]], "relaxed_in": "r²SCAN", "starting_structure": "a calculated one from the Alexandria database"}, "ground_state": {"method": "r²SCAN", "program": "dft", "energy_above_hull_meV_per_atom": 39, "magnetic_order": "none"}, "notes_on_the_results": {"notes": ["The free electrons' plasma energy is 4.31 eV (4.4 along b, 4.3 at 40° from a and 4.2 at 21° from c). With the transitions between bands, the lowest plasmon lies at 1.50 eV, where the mean ε₁ rises through zero and ε₂, with the free electrons' part, is 0.82.", "The mean ε₂ of the transitions between bands is already over 1 at 0.3 eV, the lowest energy that is looked at, so no onset is given. But it falls under 1 higher up. Counting only energies below 5 eV, it stays there longest from 0.93 eV, and that stretch ends at 1.85 eV. It stays under 1 from the plasmon up to 1.85 eV, which is a clear window of 0.35 eV.", "At 633 nm, depending on the polarisation, the reflectance runs from 16 to 19%, a contrast of 3 points.", "Between 0.5 and 5 eV, a small sphere of it in water absorbs with its most prominent peak at 1.29 eV, where its cross-section for each volume is 115 μm² per μm³ and ε is −3.7 + 1.1i for the polarisation that absorbs most. The sphere's plasmon needs ε₁ near −3.5 and a small ε₂."]}, "run_times": {"this_property": ["r²SCAN single point with independent-particle optics (8 atoms, 480 k-points, 240-point k-mesh for the optics, 113 bands, k·p interpolation between the k-points): 84 s on 4 vCPUs (Intel Xeon)."]}}